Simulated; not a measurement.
{"formula": "ReTeS", "space_group": "F-43m", "property": "orbital make-up of the electronic states", "method": {"name": "r²SCAN, with Löwdin's projections of the states", "program": "our DFT code", "known_error": "In our tests on 61 crystals, our DFT code and VASP agreed within 0.05 eV on a centre and 1 point on a share nine times in ten, but another choice of orbitals often changes a share by 10 to 60% of itself, and typically moves a centre by 0.1 eV, or by 0.3 for an early metal's d and 0.7 for a metal's p."}, "notes": ["Our DFT code projects the states on free atoms' orbitals, made orthogonal by Löwdin's method, and our own script averages over energy, so counts and shares are approximate.", "A shell's centre is the mean energy of the middle 80% of its filled states, over all its element's atoms, and its marks are the means around their 10% and 90% points. Its count includes its share of the bonds, so a formally empty shell has one too.", "Energies are from the valence-band top, and states are counted down to −12 eV, or −17 for Te 5s, Te 5p and S 3p. A shell may have gaps between its marks, so its centre is a mean and needn't be a level. Weight in a distant band can pull a mark far out, and the centre too.", "The shares of the highest filled and the lowest empty state are means over any states that are degenerate with them. Those within 0.3 eV can differ, since a flatter band nearby can outweigh that state.", "The rest of the states lies in shells that aren't named, such as most elements' outer s, or in no orbital, as between the atoms. Most metals' empty p shells aren't projected on, so their neighbours' counts and shares take in part of that weight.", "These states are calculated without spin–orbit coupling, which would split Re 5d and Te 5p, and could mix or swap the make-up of the band edges.", "The remaining notes are on the crystal's structure and ground state.", "With spin–orbit coupling a gap in r²SCAN is usually too narrow, so it needn't be nearer the real one than the gap without."], "caution": "The crystal's structure or ground state is in some doubt; see the notes after the results.", "structure": {"cell": {"a": 10.136}, "sites": [["Re", "16e", 0.0973, 0.0973, 0.0973], ["Te", "16e", 0.3723, 0.3723, 0.3723], ["S", "16e", 0.8716, 0.8716, 0.8716]], "relaxed_in": "r²SCAN", "starting_structure": "a measured one from the Crystallography Open Database"}, "values": {"filled_shells": {"Re 5d": {"electrons_per_atom": 5.7, "centre_eV": -4.08, "lower_mark_eV": -7.2, "upper_mark_eV": -1.7}, "Te 5s": {"electrons_per_atom": 1.8, "centre_eV": -12.01, "lower_mark_eV": -13.1, "upper_mark_eV": -8.2}, "Te 5p": {"electrons_per_atom": 4.2, "centre_eV": -3.64, "lower_mark_eV": -6.5, "upper_mark_eV": -1.3}, "S 3p": {"electrons_per_atom": 4.2, "centre_eV": -5.67, "lower_mark_eV": -7.6, "upper_mark_eV": -2.7}}, "shares_within_0.3_eV_of_the_valence_band_top_percent": {"Te 5p": 54, "Re 5d": 30, "S 3p": 8, "Te 5s": 1, "the rest": 7}, "shares_within_0.3_eV_of_the_conduction_band_bottom_percent": {"Re 5d": 54, "Te 5p": 21, "Te 5s": 10, "S 3p": 9, "the rest": 6}, "shares_of_the_highest_filled_state_percent": {"Te 5p": 56, "Re 5d": 28, "S 3p": 7, "the rest": 9}, "shares_of_the_lowest_empty_state_percent": {"Re 5d": 57, "Te 5p": 18, "Te 5s": 13, "S 3p": 6, "the rest": 5}}, "ground_state": {"method": "r²SCAN", "program": "our DFT code", "energy_above_hull_meV_per_atom": 0, "magnetic_order": "none"}, "notes_on_the_results": {"notes": ["The remaining notes are on the crystal's structure and ground state.", "In r²SCAN, a gap as narrow as this crystal's is often half the real one, or less."]}, "run_times": {"this_property": ["Our DFT code, r²SCAN single point with density of states (12 atoms, 5×5×5 k-mesh, 10×10×10 k-mesh for the density of states): 16 s on 16 vCPUs (AMD EPYC)."]}}